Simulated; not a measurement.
{"material": "amorphous SiO₂/largely crystalline HfO₂ with an oxide layer of 75% Ac and 25% Eu", "family": "dipole layers between amorphous silica and largely crystalline hafnia", "design": {"dopant": "Eu", "codopant": "Ac", "share": 75}, "added_cations_1e14_per_cm2": {"Ac": 5.44, "Eu": 1.81}, "method": "Learned potentials made this structure. NEP89 quenched the two films, and PET-MAD relaxed them, and then, with every mass set to 25 u, melted the middle of the stack at 5000 K, held it at 3200 K for 4.5 ps, cooled it to 1400 K in 9 ps and then to 100 K, and relaxed it. r²SCAN in VASP at 420 eV (PAW, Γ point, dipole correction) then relaxed it for up to 12 steps, towards 0.12 eV/Å. Atoms tagged 0 stayed where the potentials put them, and those tagged 2 moved as one body. A threshold shift is the vacuum step of a blank, which is the same stack with a layer of HfO₂, less this stack's. The learned potential is poor for open 4f shells, so it melted Y in place of Eu, and only the DFT relaxation tells the two apart. There Eu is trivalent, with its 4f electrons held in the core, so their levels are left out of the gap. Our DFT code has no PAW file of Eu, Gd or Yb with 4f in the core, so VASP calculated these cells. The undoped ones are our DFT code's.", "check_against_measurements": "This method missed its check: for six elements, differences between mean shifts were 0.32 V off, where 0.25 was allowed and predicting no change gives 0.44. That supports a large change's direction, and not its size. The other quantities are unchecked. No measured shift was compared for Ac. No measured shift was compared for Eu.", "limits": "There is no silicon channel, gate metal or fixed charge, and the layer was put at the interface by hand. The potentials have no explicit long-range electrostatics. PET-MAD's energies favour large dipoles more than r²SCAN's do, so it probably exaggerates differences between layers. The slab's free faces can set its gap. The melt's height is fixed by an assumed volume for each oxide, which the added thickness mostly repeats.", "note": "This is one small glass. Its step scatters from glass to glass by 0.6 to 1.2 V, depending on the layer, so only the mean of many is a prediction. A state's shares are of its weight inside VASP's PAW spheres, and another division would give other shares.", "zero_of_the_shifts": "The blank only adds HfO₂ to HfO₂, which should shift nothing, yet its vacuum step lies 0.26 ± 0.05 V from that of the stack with no layer, for an unknown cause. So the zero of these shifts is unsure by about that much, and those from the blank were mostly more negative than the measured ones.", "threshold_shift_of_all_cells_V": {"mean": -0.591, "standard_error": 0.068, "cells": 127, "mean_from_the_stack_with_no_layer": -0.326}, "r2SCAN": {"vacuum_step_hafnia_less_silica_eV": -1.764, "slab_gap_eV": 4.048, "highest_filled_state_shares": {"O": 0.94, "Si": 0.0, "Hf": 0.03, "Ac": 0.02, "Eu": 0.01}, "lowest_empty_state_shares": {"O": 0.16, "Si": 0.0, "Hf": 0.83, "Ac": 0.01, "Eu": 0.0}, "threshold_shift_V": 0.104, "largest_force_left_eV_per_angstrom": 0.051, "dopants": {"Ac": {"effective_coordination_number": 6.0, "oxygen_bond_angstrom": 2.547, "share_of_its_oxygens_on_Si": 0.58, "share_of_its_oxygens_on_Hf": 0.52}, "Eu": {"effective_coordination_number": 5.39, "oxygen_bond_angstrom": 2.33, "share_of_its_oxygens_on_Si": 0.33, "share_of_its_oxygens_on_Hf": 0.67}}, "Si_O_Si_bridges": 40, "oxygens_on_one_Si": 16, "O_O_bonds": 0}, "structure_from_the_learned_potentials": {"cell_angstrom": [10.5, 10.5, 30.0], "elements": "O O O O O O Si O O O O Si O Si O O O O O O Si Si O O O Si O O Si Si O O Si O O O Si Si O O O Si O Si O Si O O O O O Si Si Si O O Si Si O Si O Si O Si O O O Si O O O Si O Hf Hf O O Hf O Hf Hf O O Hf O O Hf O O O O O Hf Hf Hf O O O O O O Hf O Hf O O O Hf O Hf O Hf Hf Hf O O Hf O O O O O O Hf O O O O O O O O Hf O O O Hf Hf O O Hf Hf O O O O O O Ac Ac O O O O Ac Eu Eu O O Ac O O Ac Ac", "tags": "01110010100100101010101110010100001011001011010001100111001001001101110112221122112222222111111122212222122211122111112121111222112112212122211111111111111111111111", "positions_angstrom": [[5.513, 0.102, 5.687], [9.453, 0.593, 9.831], [0.022, 7.151, 11.926], [5.944, 7.161, 10.642], [1.048, 9.253, 6.451], [4.401, 6.578, 8.575], [4.328, 3.547, 9.807], [0.268, 1.223, 5.646], [6.33, 3.878, 12.27], [9.171, 1.807, 7.632], [7.974, 6.078, 5.518], [4.896, 4.686, 12.486], [6.774, 4.021, 6.496], [9.333, 6.546, 8.26], [7.715, 2.114, 11.12], [2.059, 8.61, 8.764], [5.62, 8.583, 13.007], [5.366, 3.629, 8.578], [9.156, 6.587, 9.86], [2.837, 3.448, 9.138], [5.018, 7.768, 9.488], [8.251, 4.642, 6.296], [2.126, 0.468, 14.004], [7.893, 7.211, 12.256], [4.028, 3.945, 13.552], [6.03, 10.327, 8.701], [4.247, 4.987, 6.533], [6.658, 0.047, 10.169], [10.263, 1.562, 8.784], [2.411, 8.625, 10.335], [8.074, 7.434, 7.705], [4.642, 2.486, 6.279], [9.298, 1.867, 6.012], [9.106, 3.44, 5.574], [9.91, 2.055, 13.977], [2.879, 0.58, 6.186], [6.226, 2.333, 11.728], [1.364, 6.18, 11.722], [4.71, 0.629, 8.16], [7.489, 8.835, 5.591], [1.82, 9.704, 11.344], [4.408, 0.924, 6.57], [2.424, 7.157, 11.011], [9.599, 1.73, 15.578], [7.22, 0.104, 7.648], [2.768, 0.086, 15.47], [5.75, 8.758, 8.464], [9.016, 5.047, 7.686], [2.831, 7.26, 6.63], [9.791, 0.15, 15.744], [8.474, 10.18, 12.043], [1.318, 0.357, 6.566], [1.547, 7.996, 7.357], [1.598, 3.408, 10.321], [1.195, 4.945, 10.715], [9.154, 4.94, 12.039], [7.268, 7.373, 6.271], [4.265, 6.544, 6.953], [4.929, 2.265, 10.696], [5.257, 3.793, 6.965], [1.049, 0.831, 8.103], [6.278, 7.356, 12.207], [5.643, 7.14, 6.311], [7.098, 10.354, 6.036], [4.324, 4.747, 10.945], [4.056, 8.86, 10.302], [0.276, 7.023, 7.639], [8.136, 0.557, 10.78], [5.51, 6.125, 13.053], [0.286, 2.865, 9.545], [8.124, 0.929, 5.374], [9.108, 6.412, 11.472], [4.628, 2.857, 17.826], [0.483, 1.858, 24.195], [0.484, 7.112, 24.194], [5.736, 3.011, 24.617], [2.298, 9.982, 20.822], [7.643, 5.474, 20.185], [9.238, 8.262, 24.618], [9.235, 9.697, 23.09], [2.982, 5.974, 17.313], [0.808, 6.39, 16.985], [2.229, 8.26, 24.62], [7.483, 7.114, 24.199], [7.483, 0.608, 22.609], [3.983, 0.608, 22.607], [2.234, 4.446, 23.097], [5.734, 8.262, 24.626], [9.234, 5.82, 24.567], [5.668, 9.797, 20.915], [3.732, 0.171, 18.625], [1.904, 9.586, 16.423], [9.989, 4.718, 17.094], [2.227, 9.435, 18.352], [7.49, 0.37, 20.424], [1.768, 5.76, 13.22], [7.487, 3.334, 22.802], [3.984, 5.859, 22.612], [0.487, 5.851, 22.614], [5.933, 1.85, 20.125], [0.485, 3.325, 22.805], [3.983, 7.11, 24.198], [5.731, 0.57, 24.564], [2.233, 9.695, 23.088], [10.381, 4.957, 15.018], [0.484, 8.575, 22.795], [2.236, 5.818, 24.568], [5.735, 4.451, 23.093], [7.676, 0.296, 18.45], [4.118, 0.744, 20.461], [6.645, 4.4, 18.717], [5.733, 9.699, 23.094], [9.238, 4.449, 23.096], [10.186, 3.13, 19.746], [2.911, 7.033, 15.489], [8.926, 3.261, 18.321], [2.517, 2.663, 17.853], [3.681, 5.272, 19.177], [2.232, 3.007, 24.625], [4.968, 6.178, 16.802], [3.984, 3.333, 22.808], [9.25, 4.499, 20.934], [3.068, 7.719, 18.571], [4.849, 3.717, 19.63], [6.626, 7.046, 19.368], [9.233, 0.568, 24.562], [3.985, 8.582, 22.809], [0.483, 0.601, 22.61], [5.804, 4.888, 21.024], [8.798, 6.022, 18.425], [7.483, 5.86, 22.614], [3.249, 2.538, 20.073], [6.91, 6.16, 17.355], [9.234, 3.01, 24.622], [5.732, 5.82, 24.566], [10.266, 8.15, 14.795], [7.484, 1.864, 24.191], [0.973, 6.66, 14.95], [7.483, 8.582, 22.808], [2.232, 0.565, 24.561], [3.983, 1.86, 24.193], [0.273, 0.123, 20.466], [0.997, 1.511, 19.149], [9.23, 1.561, 20.58], [1.992, 2.597, 11.65], [4.164, 9.851, 15.062], [0.981, 4.118, 18.566], [9.056, 9.61, 20.961], [4.088, 0.019, 12.431], [10.448, 9.944, 13.169], [0.313, 9.329, 18.9], [0.117, 2.721, 16.381], [2.566, 4.197, 16.515], [5.896, 1.35, 12.921], [8.273, 3.972, 13.925], [6.974, 2.31, 17.699], [4.986, 7.801, 15.134], [8.029, 2.132, 15.816], [2.77, 1.522, 16.22], [1.845, 3.226, 14.113], [7.019, 7.855, 16.284], [7.986, 4.957, 16.179], [9.126, 8.904, 17.11], [4.544, 7.238, 20.452]]}, "structure_after_r2SCAN": {"cell_angstrom": [10.5, 10.5, 30.0], "elements": "O O O O O O Si O O O O Si O Si O O O O O O Si Si O O O Si O O Si Si O O Si O O O Si Si O O O Si O Si O Si O O O O O Si Si Si O O Si Si O Si O Si O Si O O O Si O O O Si O Hf Hf O O Hf O Hf Hf O O Hf O O Hf O O O O O Hf Hf Hf O O O O O O Hf O Hf O O O Hf O Hf O Hf Hf Hf O O Hf O O O O O O Hf O O O O O O O O Hf O O O Hf Hf O O Hf Hf O O O O O O Ac Ac O O O O Ac Eu Eu O O Ac O O Ac Ac", "tags": "01110010100100101010101110010100001011001011010001100111001001001101110112221122112222222111111122212222122211122111112121111222112112212122211111111111111111111111", "positions_angstrom": [[5.513, 0.102, 5.687], [9.463, 0.564, 9.806], [0.122, 7.115, 11.865], [6.042, 7.128, 10.59], [1.048, 9.253, 6.451], [4.401, 6.578, 8.575], [4.326, 3.542, 9.811], [0.268, 1.223, 5.646], [6.415, 3.918, 12.162], [9.171, 1.807, 7.632], [7.974, 6.078, 5.518], [4.973, 4.687, 12.457], [6.774, 4.021, 6.496], [9.333, 6.546, 8.26], [7.766, 2.086, 11.101], [2.059, 8.61, 8.764], [5.82, 8.569, 12.952], [5.366, 3.629, 8.578], [9.18, 6.607, 9.845], [2.837, 3.448, 9.138], [5.063, 7.742, 9.485], [8.251, 4.642, 6.296], [2.269, 0.272, 13.999], [8.002, 7.114, 12.236], [4.173, 3.935, 13.568], [6.03, 10.327, 8.701], [4.247, 4.987, 6.533], [6.656, 0.045, 10.17], [10.263, 1.562, 8.784], [2.478, 8.627, 10.317], [8.074, 7.434, 7.705], [4.642, 2.486, 6.279], [9.298, 1.867, 6.012], [9.106, 3.44, 5.574], [10.127, 1.851, 13.82], [2.879, 0.58, 6.186], [6.272, 2.354, 11.687], [1.465, 6.147, 11.648], [4.71, 0.629, 8.16], [7.489, 8.835, 5.591], [1.91, 9.714, 11.318], [4.408, 0.924, 6.57], [2.519, 7.156, 10.982], [9.803, 1.505, 15.409], [7.22, 0.104, 7.648], [2.902, -0.152, 15.448], [5.75, 8.758, 8.464], [9.016, 5.047, 7.686], [2.831, 7.26, 6.63], [10.027, -0.066, 15.588], [8.488, 10.107, 12.014], [1.318, 0.357, 6.566], [1.547, 7.996, 7.357], [1.597, 3.427, 10.291], [1.229, 4.991, 10.572], [9.29, 4.861, 11.937], [7.268, 7.373, 6.271], [4.265, 6.544, 6.953], [4.961, 2.264, 10.681], [5.257, 3.793, 6.965], [1.049, 0.831, 8.103], [6.406, 7.32, 12.148], [5.643, 7.14, 6.311], [7.098, 10.354, 6.036], [4.341, 4.752, 10.937], [4.122, 8.842, 10.298], [0.276, 7.023, 7.639], [8.159, 0.517, 10.777], [5.581, 6.134, 13.002], [0.273, 2.86, 9.55], [8.124, 0.929, 5.374], [9.216, 6.35, 11.437], [4.868, 2.585, 17.727], [0.787, 1.597, 24.065], [0.788, 6.852, 24.063], [6.04, 2.75, 24.487], [2.596, 9.725, 20.717], [7.934, 5.177, 20.019], [9.542, 8.001, 24.488], [9.539, 9.437, 22.959], [3.216, 5.726, 17.226], [1.042, 6.129, 16.908], [2.533, 7.999, 24.489], [7.787, 6.853, 24.068], [7.787, 0.347, 22.479], [4.287, 0.347, 22.476], [2.538, 4.186, 22.966], [6.038, 8.001, 24.496], [9.538, 5.559, 24.437], [5.987, 9.535, 20.829], [4.122, -0.234, 18.557], [2.102, 9.278, 16.391], [10.211, 4.47, 16.959], [2.512, 9.169, 18.299], [7.788, 0.107, 20.294], [1.914, 5.668, 13.108], [7.791, 3.074, 22.672], [4.288, 5.599, 22.481], [0.791, 5.59, 22.484], [6.229, 1.573, 20.029], [0.789, 3.064, 22.674], [4.287, 6.85, 24.068], [6.035, 0.309, 24.433], [2.537, 9.434, 22.958], [10.613, 4.757, 14.916], [0.788, 8.314, 22.665], [2.54, 5.557, 24.438], [6.039, 4.19, 22.962], [7.966, 0.005, 18.35], [4.441, 0.456, 20.34], [6.884, 4.131, 18.586], [6.037, 9.438, 22.964], [9.542, 4.188, 22.965], [10.44, 2.874, 19.619], [3.154, 6.785, 15.436], [9.161, 3.019, 18.231], [2.774, 2.469, 17.81], [3.918, 4.94, 19.078], [2.536, 2.746, 24.494], [5.209, 5.946, 16.777], [4.288, 3.072, 22.677], [9.532, 4.228, 20.831], [3.254, 7.418, 18.502], [5.142, 3.438, 19.521], [6.913, 6.746, 19.282], [9.537, 0.307, 24.432], [4.289, 8.321, 22.679], [0.787, 0.34, 22.48], [6.112, 4.584, 20.911], [9.05, 5.747, 18.3], [7.787, 5.6, 22.484], [3.562, 2.233, 19.972], [7.154, 5.895, 17.248], [9.538, 2.749, 24.492], [6.036, 5.559, 24.436], [10.501, 7.915, 14.741], [7.788, 1.603, 24.061], [1.216, 6.453, 14.89], [7.787, 8.321, 22.677], [2.536, 0.304, 24.43], [4.287, 1.599, 24.062], [0.557, -0.116, 20.354], [1.29, 1.285, 19.083], [9.507, 1.292, 20.446], [2.025, 2.662, 11.624], [4.336, 9.692, 15.042], [1.215, 3.867, 18.461], [9.356, 9.365, 20.876], [4.27, -0.074, 12.446], [10.546, 9.779, 13.064], [0.6, 9.099, 18.837], [0.272, 2.513, 16.248], [2.815, 3.95, 16.447], [5.98, 1.429, 12.938], [8.45, 3.741, 13.773], [7.196, 2.02, 17.523], [5.238, 7.637, 15.093], [8.228, 1.88, 15.615], [2.882, 1.232, 16.287], [2.015, 3.039, 14.086], [7.298, 7.585, 16.219], [8.212, 4.673, 16.084], [9.477, 8.627, 16.972], [4.805, 6.965, 20.318]]}, "run_times": ["melt and quench of 2 cells with the learned potential PET-MAD, 64 runs (164 atoms): 3,180 to 7,196 s each on 4 vCPUs (AMD EPYC).", "r²SCAN relaxation in VASP, 128 runs (164 atoms): 1,221 to 12,076 s each on 16 vCPUs (AMD EPYC, Intel Xeon).", "HSE06 single point in VASP, 4 runs (164 atoms): 1,514 to 2,201 s each on 16 vCPUs (AMD EPYC)."]}